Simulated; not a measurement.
{"formula": "FeW2Cl10", "space_group": "C2/c", "property": "electric field gradients and quadrupole couplings", "method": {"name": "r²SCAN+U+rVV10 (U = 2.5 eV on Fe and 3 eV on W)", "program": "dft", "known_error": "In our tests on 74 crystals, none a known magnet or with a U, 83 quadrupole couplings lay typically 10% from the measured ones, but small ones can be far off, and in four salts with nearly degenerate d orbitals Fe's Mössbauer splittings were mostly 1.6 to 3 times too large."}, "notes": ["The gradients are for atoms at rest. Vzz is the tensor's principal value of largest size. A coupling is the size of eQVzz/h, for the isotope's tabulated quadrupole moment Q (Stone, IAEA, INDC(NDS)-0833, 2021). A site's number counts its element's sites in the structure's order.", "Spin–orbit coupling is left out, which can move the gradients at and beside W. In our tests it moved some heavy elements' by next to nothing, and Bi's in Bi₂Se₃ by over half.", "We haven't compared a gradient at W1 and W2 with measurement, so the known error doesn't cover it.", "The gradients are those of the magnetic state, whose order, uneven filling of the orbitals or slight distortion can give a site a gradient or an asymmetry that the structure's symmetry forbids. Where it makes a site's atoms differ, the largest is given. An NQR line leaves out the hyperfine field of that order, which would split it.", "The remaining notes are on the crystal's structure and ground state.", "The magnetic orders were compared without spin–orbit coupling, which is strong on W, and can change which is lowest.", "r²SCAN+U+rVV10 can choose the wrong magnetic order, or give one to a crystal that really has none."], "caution": "The crystal's structure or ground state is in some doubt; see the notes after the results.", "structure": {"cell": {"a": 6.132, "b": 17.787, "c": 11.825, "beta": 101.63}, "sites": [["Fe", "4e", 0, 0.0408, 0.25], ["W", "4e", 0, 0.2478, 0.25], ["W", "4e", 0, 0.4486, 0.25], ["Cl", "8f", 0.1108, 0.1547, 0.1332], ["Cl", "8f", 0.1168, 0.3452, 0.1295], ["Cl", "8f", 0.1299, 0.4548, 0.6325], ["Cl", "8f", 0.1306, 0.0508, 0.6249], ["Cl", "8f", 0.1555, 0.2469, 0.6365]], "relaxed_in": "r²SCAN+U+rVV10 (U = 2.5 eV on Fe and 3 eV on W)", "starting_structure": "a calculated one from the Open Quantum Materials Database"}, "values": {"sites": {"Fe": {"Vzz_1e21_V_per_m2": 17.7, "asymmetry": 0.19}, "W1": {"Vzz_1e21_V_per_m2": -1.01, "asymmetry": 0.57}, "W2": {"Vzz_1e21_V_per_m2": -12.9, "asymmetry": 0.04}, "Cl1": {"Vzz_1e21_V_per_m2": 12.3, "asymmetry": 0.24, "Vzz_axis": "towards a neighbouring W", "isotope": "35Cl", "quadrupole_coupling_size_MHz": 24.3, "highest_NQR_line_MHz": 12.3}, "Cl2": {"Vzz_1e21_V_per_m2": -12.6, "asymmetry": 0.57, "Vzz_axis": "at 90° to its shortest bond (to W)", "isotope": "35Cl", "quadrupole_coupling_size_MHz": 25.0, "highest_NQR_line_MHz": 13.1}, "Cl3": {"Vzz_1e21_V_per_m2": -10.8, "asymmetry": 0.77, "Vzz_axis": "at 89° to its shortest bond (to Fe)", "isotope": "35Cl", "quadrupole_coupling_size_MHz": 21.3, "highest_NQR_line_MHz": 11.7}, "Cl4": {"Vzz_1e21_V_per_m2": -10.8, "asymmetry": 0.75, "Vzz_axis": "at 88° to its shortest bond (to Fe)", "isotope": "35Cl", "quadrupole_coupling_size_MHz": 21.3, "highest_NQR_line_MHz": 11.6}, "Cl5": {"Vzz_1e21_V_per_m2": 8.27, "asymmetry": 0.04, "Vzz_axis": "towards a neighbouring W", "isotope": "35Cl", "quadrupole_coupling_size_MHz": 16.3, "highest_NQR_line_MHz": 8.17}}}, "ground_state": {"method": "r²SCAN+U+rVV10", "program": "dft", "energy_above_hull_meV_per_atom": 21, "magnetic_order": "antiferromagnetic"}, "notes_on_the_results": {"notes": ["By Löwdin's projections, Cl1's p orbital along the axis of Vzz holds 1.64 electrons, and the two across it 1.86 each on average; Cl2's p orbital along the axis of Vzz holds 1.90 electrons, and the two across it 1.72 each on average; Cl4's p orbital along the axis of Vzz holds 1.95 electrons, and the two across it 1.78 each on average. These counts move charge from anions to cations, so they compare only between sites with like neighbours, and to about 0.03 electron. In our tests such counts followed large changes of a gradient, but not always those of about 10%.", "The remaining notes are on the crystal's structure and ground state.", "The crystal's relaxation moved far from the starting structure.", "The electrons with a U may settle in several states, and this is the lowest that a search found in this cell.", "A U works against bonds between atoms of Mo or W, and favours moments in their place. In this crystal, atoms of Mo or W have moments, and their polyhedra share edges or faces. Not all such neighbours really bond. But if these do, their moments, their couplings and the gap may be false, and a form with shorter bonds may be more stable.", "The gap in r²SCAN+U+rVV10 may be too narrow, but a U on Mo or W can also open a gap in a crystal that is really a metal."]}, "run_times": {"this_property": ["r²SCAN+U+rVV10 single point with electric field gradients (52 atoms, 36 k-points, spin-polarised): 1.8 min on 16 vCPUs (AMD EPYC).", "r²SCAN+U+rVV10 single point (52 atoms, 36 k-points, spin-polarised): 5.2 min on 16 vCPUs (Intel Xeon).", "Together these used 1.9 vCPU-hours."]}}